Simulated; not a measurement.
{"formula": "CoNb2O6", "space_group": "Pbcn", "property": "formation and cohesive energy", "units": {"formation energy": "eV per atom", "cohesive energy": "eV per atom"}, "notes": ["The measured volume is a single paper's, mostly at room temperature, and other papers' can differ from it by 1 or 2%.", "These energies are for 0 K, without zero-point motion, and without spin–orbit coupling unless their method names it.", "The starting structure is a measured one from the Crystallography Open Database, with 36 atoms in the primitive cell.", "The ground states with a U are in r²SCAN+U (U = 2.3 eV on Co) and PBE+U (U = 3.32 eV on Co).", "Each ground state has the lowest of a few collinear magnetic orders, which needn't be the real crystal's.", "A method without structure_from relaxed the crystal itself. Its time sums all of its runs on this crystal, with any search of magnetic orders. A method with structure_from starts from that ground state, whose runs its time leaves out, and so does one with relaxed_again_from, which then relaxes the crystal by its own method. Runs on elements and free atoms, which many crystals share, are mostly left out too. Machines differ, so like runs' times can differ severalfold. K-points are counted before symmetry."], "calculated": {"the local density approximation": [{"method": "LDA", "program": "dft", "notes": ["The ground state's runs didn't search the filling of the open d or f shell, so a state of lower energy, perhaps with a gap, may have been missed.", "Its PAW files were made for PBE, and in tests two programs' LDA formation energies typically differed by 0.01 eV per atom, and by 0.02 in oxides."], "values": {"formation energy": -2.521}, "volume_above_measured_percent": -9.3, "magnetic_order": "antiferromagnetic, undecided", "vCPU_hours": 13, "longest_run": "LDA single point (72 atoms, 30 k-points, spin-polarised, light settings): 12 min on 4 vCPUs (Intel Xeon)"}], "GGAs": [{"method": "BLYP", "program": "dft", "values": {"formation energy": -2.383}, "volume_above_measured_percent": 5.5, "magnetic_order": "ferromagnetic, undecided", "vCPU_hours": 3.7, "longest_run": "BLYP single point with band energies (36 atoms, 96 k-points, bands at 91 k-points, spin-polarised): 3.4 min on 16 vCPUs (Intel Xeon)"}, {"method": "PBE", "program": "dft", "values": {"formation energy": -2.221}, "volume_above_measured_percent": 1.8, "magnetic_order": "ferromagnetic, undecided", "vCPU_hours": 2.9, "longest_run": "PBE single point (36 atoms, 32 k-points, spin-polarised, light settings): 63 s on 16 vCPUs (Intel Xeon)"}, {"method": "PBEsol", "program": "dft", "notes": ["The ground state's runs didn't search the filling of the open d or f shell, so a state of lower energy, perhaps with a gap, may have been missed."], "values": {"formation energy": -2.264}, "volume_above_measured_percent": -2.6, "magnetic_order": "ferromagnetic, undecided", "vCPU_hours": 4.7, "longest_run": "PBEsol single point (72 atoms, 30 k-points, spin-polarised, light settings): 2.0 min on 16 vCPUs (Intel Xeon)"}, {"method": "revPBE", "program": "dft", "values": {"formation energy": -2.081}, "volume_above_measured_percent": 4.3, "magnetic_order": "ferromagnetic, undecided", "vCPU_hours": 3.9, "longest_run": "revPBE single point (72 atoms, 24 k-points, spin-polarised, light settings): 2.5 min on 16 vCPUs (Intel Xeon)"}, {"method": "RPBE", "program": "dft", "values": {"formation energy": -2.077}, "volume_above_measured_percent": 5.3, "magnetic_order": "ferromagnetic, undecided", "vCPU_hours": 2.7, "longest_run": "RPBE single point (72 atoms, 24 k-points, spin-polarised, light settings): 96 s on 16 vCPUs (Intel Xeon)"}], "GGAs with dispersion forces": [{"method": "PBE+D3", "program": "dft", "caution": "Some of these results are doubtful; see the notes after them.", "values": {"formation energy": -2.233}, "volume_above_measured_percent": 0.1, "magnetic_order": "ferromagnetic, undecided", "vCPU_hours": 3.1, "longest_run": "PBE+D3 single point with band energies (36 atoms, 96 k-points, bands at 4 k-points, spin-polarised): 78 s on 16 vCPUs (Intel Xeon)", "notes_on_the_results": {"notes": ["D3's coefficients change steeply with this crystal's size, which may have given it a false cell, energy, modulus or magnetic order."]}}, {"method": "revPBE+D3", "program": "dft", "caution": "Some of these results are doubtful; see the notes after them.", "values": {"formation energy": -2.114}, "volume_above_measured_percent": 0.1, "magnetic_order": "ferromagnetic, undecided", "vCPU_hours": 6.3, "longest_run": "revPBE+D3 single point (72 atoms, 48 k-points, spin-polarised): 3.9 min on 16 vCPUs (Intel Xeon)", "notes_on_the_results": {"notes": ["D3's coefficients change steeply with this crystal's size, which may have given it a false cell, energy, modulus or magnetic order."]}}], "meta-GGAs": [{"method": "r²SCAN", "program": "dft", "values": {"formation energy": -2.544, "cohesive energy": 6.39}, "volume_above_measured_percent": -0.3, "magnetic_order": "ferromagnetic, undecided", "vCPU_hours": 2.7, "longest_run": "r²SCAN single point (72 atoms, 48 k-points, spin-polarised): 78 s on 16 vCPUs (AMD EPYC)", "notes_on_the_results": {"notes": ["Its formation energy is from ferromagnetic fcc Co (space group Fm-3m, lower in r²SCAN than its usual form), bcc Nb (space group Im-3m) and O₂ molecules."]}}, {"method": "r²SCAN+D3", "program": "dft", "values": {"formation energy": -2.552}, "volume_above_measured_percent": -0.8, "magnetic_order": "ferromagnetic, undecided", "vCPU_hours": 2.6, "longest_run": "r²SCAN+D3 single point (36 atoms, 96 k-points, spin-polarised): 1.9 min on 16 vCPUs (Intel Xeon)"}, {"method": "r²SCAN+D4", "program": "dft", "values": {"formation energy": -2.587}, "volume_above_measured_percent": -1.0, "magnetic_order": "ferromagnetic, undecided", "vCPU_hours": 3.7, "longest_run": "r²SCAN+D4 single point (72 atoms, 48 k-points, spin-polarised): 3.5 min on 16 vCPUs (Intel Xeon)"}, {"method": "r²SCAN+rVV10", "program": "dft", "values": {"formation energy": -2.588, "cohesive energy": 6.55}, "volume_above_measured_percent": -1.3, "magnetic_order": "ferromagnetic, undecided", "vCPU_hours": 2.9, "longest_run": "r²SCAN+rVV10 single point (72 atoms, 48 k-points, spin-polarised): 83 s on 16 vCPUs (Intel Xeon)", "notes_on_the_results": {"notes": ["Its formation energy is from ferromagnetic fcc Co (space group Fm-3m, lower in r²SCAN+rVV10 than its usual form), bcc Nb (space group Im-3m) and O₂ molecules."]}}], "functionals with a Hubbard U": [{"method": "PBE+U", "program": "dft", "is_fitted_to_such_measurements": true, "notes": ["The reference energies of O₂, F₂, Cl₂ and each metal with a U, and most values of U, were fitted to measured formation enthalpies, which may have included this crystal's."], "values": {"formation energy": -2.657}, "volume_above_measured_percent": 3.5, "magnetic_order": "ferromagnetic, undecided", "vCPU_hours": 3.5, "longest_run": "PBE+U search for the lowest filling of the orbitals (36 atoms, 9 k-points, spin-polarised, light settings): 5.0 min on 4 vCPUs (Intel Xeon)"}, {"method": "r²SCAN+U", "program": "dft", "is_fitted_to_such_measurements": true, "notes": ["The reference energies of O₂, F₂, Cl₂ and each metal with a U, and most values of U, were fitted to measured formation enthalpies, which may have included this crystal's."], "values": {"formation energy": -2.664}, "volume_above_measured_percent": 0.6, "magnetic_order": "ferromagnetic, undecided", "vCPU_hours": 3.5, "longest_run": "r²SCAN+U search for the lowest filling of the orbitals (36 atoms, 9 k-points, spin-polarised, light settings): 7.0 min on 4 vCPUs (AMD EPYC)"}], "hybrid functionals": [{"method": "B3LYP", "program": "dft", "values": {"formation energy": -2.663}, "volume_above_measured_percent": 3.0, "magnetic_order": "ferromagnetic, undecided", "vCPU_hours": 28, "longest_run": "B3LYP single point (72 atoms, 3 k-points, spin-polarised): 28 min on 32 vCPUs (Intel Xeon)"}, {"method": "HSE06", "program": "dft", "values": {"formation energy": -2.511}, "volume_above_measured_percent": 0.2, "magnetic_order": "ferromagnetic, undecided", "vCPU_hours": 20, "longest_run": "HSE06 single point (72 atoms, 3 k-points, spin-polarised): 18 min on 32 vCPUs (Intel Xeon)"}, {"method": "HSE06+D3", "program": "dft", "caution": "Some of these results are doubtful; see the notes after them.", "values": {"formation energy": -2.482}, "volume_above_measured_percent": -1.9, "magnetic_order": "ferromagnetic, undecided", "vCPU_hours": 19, "longest_run": "HSE06+D3 single point (72 atoms, 3 k-points, spin-polarised): 14 min on 32 vCPUs (Intel Xeon)", "notes_on_the_results": {"notes": ["D3's coefficients change steeply with this crystal's size, which may have given it a false cell, energy, modulus or magnetic order."]}}, {"method": "HSEsol", "program": "dft", "values": {"formation energy": -2.56}, "volume_above_measured_percent": -2.6, "magnetic_order": "ferromagnetic, undecided", "vCPU_hours": 40, "longest_run": "HSEsol relaxation (72 atoms, 3 k-points, spin-polarised, 6 steps): 22 min on 32 vCPUs (AMD EPYC)"}, {"method": "PBE0", "program": "dft", "values": {"formation energy": -2.533}, "volume_above_measured_percent": 0.1, "magnetic_order": "ferromagnetic, undecided", "vCPU_hours": 24, "longest_run": "PBE0 single point (72 atoms, 3 k-points, spin-polarised): 21 min on 32 vCPUs (Intel Xeon)"}, {"method": "r²SCAN0", "program": "dft", "values": {"formation energy": -2.745}, "volume_above_measured_percent": -1.1, "magnetic_order": "ferromagnetic, undecided", "vCPU_hours": 17, "longest_run": "r²SCAN0 relaxation (72 atoms, 3 k-points, spin-polarised, 8 steps): 9.0 min on 32 vCPUs (Intel Xeon)", "notes_on_the_results": {"notes": ["Its formation energy is from hcp Co (space group P6_3/mmc, antiferromagnetic in the lowest state that our search found in r²SCAN0, unlike the real metal), bcc Nb (space group Im-3m) and O₂ molecules."]}}, {"method": "r²SCANh", "program": "dft", "values": {"formation energy": -2.626}, "volume_above_measured_percent": -0.5, "magnetic_order": "ferromagnetic, undecided", "vCPU_hours": 19, "longest_run": "r²SCANh single point (72 atoms, 3 k-points, spin-polarised): 15 min on 32 vCPUs (Intel Xeon)"}]}}